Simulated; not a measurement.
{"formula": "TlIrTeO6", "space_group": "Imma", "property": "a calculation that gave no result", "of": {"calculation": "magnetocrystalline anisotropy", "settings": {"functional": "r2SCAN", "self-consistent": true}}, "method": {"name": "magnetocrystalline anisotropy, for the crystal as relaxed in r²SCAN", "program": "dft"}, "notes": ["The remaining notes are on the crystal's structure and ground state.", "The ground state's two gaps alone don't show whether spin–orbit coupling has inverted the bands.", "The magnetic orders were compared without spin–orbit coupling, which is strong on Ir, and can change which is lowest.", "r²SCAN can choose the wrong magnetic order, or give one to a crystal that really has none."], "caution": "The crystal's structure or ground state is in some doubt; see the notes after the results.", "structure": {"cell": {"a": 7.044, "b": 7.229, "c": 10.071}, "sites": [["Tl", "4e", 0, 0.25, 0.6204], ["Ir", "4c", 0.25, 0.25, 0.25], ["Te", "4a", 0, 0, 0], ["O", "4e", 0, 0.25, 0.3203], ["O", "4e", 0, 0.25, 0.9299], ["O", "16j", 0.2002, 0.0469, 0.1251]], "relaxed_in": "r²SCAN", "starting_structure": "a calculated one from the Alexandria database"}, "ground_state": {"method": "r²SCAN", "program": "dft", "energy_above_hull_meV_per_atom": 44, "magnetic_order": "antiferromagnetic"}, "notes_on_the_results": {"notes": ["The anisotropy is not settled, since with spin–orbit coupling it is left with under 0.1 eV of gap. The finest k-mesh has 64 points, with a smearing of 0.05 eV.", "The remaining notes are on the crystal's structure and ground state.", "Without a U, the gap in r²SCAN of a compound with moments on an open d shell can be several times too narrow."]}, "run_times": {"this_calculation": ["r²SCAN single point with force-theorem magnetic anisotropy, stopped by an error (18 atoms, 4×4×4 k-mesh, spin-polarised): 52 s on 16 vCPUs (Intel Xeon).", "r²SCAN single point (18 atoms, 4×4×4 k-mesh, spin-polarised): 18 s on 16 vCPUs (Intel Xeon).", "pymatgen, Ewald sums of magnetic dipoles: 2 s on 4 vCPUs (AMD EPYC).", "r²SCAN+SOC single point (18 atoms, 4×4×4 k-mesh): 3.5 min on 16 vCPUs (Intel Xeon).", "Together these used 74 vCPU-minutes."]}}